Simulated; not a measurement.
{"formula": "CaAl2Si2O8", "space_group": "P-1", "property": "spin–orbit splittings at the band edges", "method": {"name": "r²SCAN with spin–orbit coupling", "program": "dft", "known_error": "In our tests on 11 semiconductors with no atom heavier than tellurium, r²SCAN's split-off energies were typically 5% under the measured ones (in Carrier and Wei, arXiv:cond-mat/0403409), while its gaps are usually too narrow, and its spin splittings have had only one test against measurement (Sakano et al., arXiv:1205.3005)."}, "notes": ["The bands, and so the gap, were made self-consistent with spin–orbit coupling, with no atom moved.", "The crystal has an inversion, which with time reversal keeps every level twofold, so no band's spins are split.", "The remaining notes are on the crystal's structure and ground state.", "The gap in r²SCAN is typically 20 to 30% too narrow, by our tests."], "structure": {"cell": {"a": 8.149, "b": 8.765, "c": 9.474, "alpha": 89.68, "beta": 82.3, "gamma": 84.89}, "sites": [["Ca", "2i", 0.1892, 0.0816, 0.0767], ["Ca", "2i", 0.2677, 0.4224, 0.5], ["Al", "2i", 0.0238, 0.7778, 0.555], ["Al", "2i", 0.1114, 0.7278, 0.0475], ["Al", "2i", 0.3802, 0.4324, 0.8101], ["Al", "2i", 0.4997, 0.0598, 0.3112], ["Si", "2i", 0.0016, 0.4458, 0.2061], ["Si", "2i", 0.1064, 0.07, 0.706], ["Si", "2i", 0.4044, 0.7607, 0.4459], ["Si", "2i", 0.4762, 0.7462, 0.9544], ["O", "2i", 0.0066, 0.0651, 0.331], ["O", "2i", 0.0088, 0.7002, 0.8982], ["O", "2i", 0.026, 0.12, 0.8703], ["O", "2i", 0.0664, 0.3778, 0.3531], ["O", "2i", 0.089, 0.2071, 0.5901], ["O", "2i", 0.1337, 0.5592, 0.1377], ["O", "2i", 0.1828, 0.4658, 0.7539], ["O", "2i", 0.2282, 0.6983, 0.5108], ["O", "2i", 0.2924, 0.8255, 0.0217], ["O", "2i", 0.295, 0.0102, 0.7122], ["O", "2i", 0.3725, 0.9148, 0.3596], ["O", "2i", 0.3955, 0.2802, 0.9289], ["O", "2i", 0.4329, 0.1314, 0.1536], ["O", "2i", 0.4455, 0.5958, 0.8723], ["O", "2i", 0.4748, 0.2154, 0.4325], ["O", "2i", 0.4974, 0.3887, 0.6414]], "relaxed_in": "r²SCAN", "starting_structure": "a calculated one from the Materials Project"}, "values": {"r²SCAN_gap_without_the_coupling_eV": 5.61, "r²SCAN_gap_with_the_coupling_eV": 5.61, "valence_top_at": "Γ", "conduction_bottom_at": "Γ", "valence_spin_splitting_meV": 0, "valence_spin_splitting_coefficient_α_eV_Å": 0, "conduction_spin_splitting_meV": 0, "conduction_spin_splitting_coefficient_α_eV_Å": 0}, "ground_state": {"method": "r²SCAN", "program": "dft", "energy_above_hull_meV_per_atom": 4, "magnetic_order": "none"}, "notes_on_the_results": {"notes": ["Without the coupling, neither edge is a threefold level that lies clear of the other bands, so no split-off energy is given."]}, "run_times": {"this_property": ["r²SCAN+SOC single point with band energies (52 atoms, 16 k-points, with a search for the band edges over many further k-points): 53 s on 16 vCPUs (AMD EPYC)."]}}